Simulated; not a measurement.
{"formula": "Hf2NbPt", "space_group": "P4/mmm", "property": "orbital make-up of the electronic states", "method": {"name": "r²SCAN, with Löwdin's projections of the states", "program": "our DFT code", "known_error": "In our tests on 61 crystals, our DFT code and VASP agreed within 0.05 eV on a centre and 1 point on a share nine times in ten, but another choice of orbitals often changes a share by 10 to 60% of itself, and typically moves a centre by 0.1 eV, or by 0.3 for an early metal's d and 0.7 for a metal's p."}, "notes": ["Our DFT code projects the states on free atoms' orbitals, made orthogonal by Löwdin's method, and our own script averages over energy, so counts and shares are approximate.", "A shell's centre is the mean energy of the middle 80% of its filled states, over all its element's atoms, and its marks are the means around their 10% and 90% points. Its count includes its share of the bonds, so a formally empty shell has one too.", "Energies are from the Fermi level, and states are counted down to −12 eV, or −17 for Hf 5d and Nb 4d. A shell may have gaps between its marks, so its centre is a mean and needn't be a level. Weight in a distant band can pull a mark far out, and the centre too.", "Densities of states are of both spins, and are converged to about 5%, except beside narrow peaks and in dips. Those at the Fermi level are averaged over about 0.1 eV, so beside a steep edge they take in its tail.", "The rest of the states lies in shells that aren't named, such as most elements' outer s, or in no orbital, as between the atoms. Most metals' empty p shells aren't projected on, so their neighbours' counts and shares take in part of that weight.", "These states are calculated without spin–orbit coupling, which would split Hf 5d and Pt 5d."], "values": {"filled_shells": {"Hf 5d": {"electrons_per_atom": 3.0, "centre_eV": -2.19, "lower_mark_eV": -5.0, "upper_mark_eV": -0.3}, "Nb 4d": {"electrons_per_atom": 4.4, "centre_eV": -1.45, "lower_mark_eV": -3.4, "upper_mark_eV": -0.3}, "Pt 5d": {"electrons_per_atom": 8.9, "centre_eV": -4.13, "lower_mark_eV": -5.2, "upper_mark_eV": -2.2}}, "states_at_the_fermi_level_per_eV_per_atom": 0.78, "mean_states_per_eV_per_atom_in_ranges_from_the_fermi_level": {"−1.5 to 0 eV": 1.0, "−0.3 to 0 eV": 0.87, "0 to 0.3 eV": 0.72, "0 to 1.5 eV": 0.77}, "shares_at_the_fermi_level_percent": {"Hf 5d": 43, "Nb 4d": 37, "Pt 5d": 6, "the rest": 14}, "states_at_the_fermi_level_per_eV_per_atom_of_its_element": {"Hf 5d": 0.67, "Nb 4d": 1.14, "Pt 5d": 0.18}}, "structure": {"cell": {"a": 3.351, "c": 6.694}, "sites": [["Hf", "2g", 0, 0, 0.2555], ["Nb", "1c", 0.5, 0.5, 0], ["Pt", "1d", 0.5, 0.5, 0.5]], "relaxed_in": "r²SCAN", "starting_structure": "a calculated one from the Alexandria database"}, "ground_state": {"method": "r²SCAN", "program": "our DFT code", "energy_above_hull_meV_per_atom": 52, "magnetic_order": "none"}, "notes_on_the_results": {"notes": ["Within 1.5 eV of the Fermi level the density of states, per eV and atom and averaged over about 0.1 eV, is highest (1.27) at −1.35 eV. Within 1.5 eV of the Fermi level it is lowest (0.69) at +0.20 eV."]}, "run_times": {"this_property": ["Our DFT code, r²SCAN single point with density of states (4 atoms, 726 k-points, 4,000-point k-mesh for the density of states): 33 s on 4 vCPUs (AMD EPYC)."]}}